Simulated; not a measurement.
{"formula": "MgSc2V2O8", "space_group": "C2", "property": "band gap and magnetic moments under pressure", "method": {"name": "r²SCAN+U (U = 1 eV on V), from cells of slightly less and more volume with the shape and atoms relaxed, at 0 K", "program": "dft", "known_error": "In our tests of r²SCAN on nine mostly stiff crystals without moments, the gap's dE/d ln V was on average 1.0 eV from the measured one and its dE/dP 7 meV per GPa, though a soft crystal's error per GPa can be many times that, and those tests say nothing of a magnet's slopes."}, "notes": ["The remaining notes are on the crystal's structure and ground state.", "r²SCAN+U can choose the wrong magnetic order, or give one to a crystal that really has none.", "A U can give moments to a compound with one d electron that really has none, as it does the metal SrVO₃, and VO₂, whose ions really pair."], "caution": "Some of these results are doubtful; see the notes after them.", "structure": {"cell": {"a": 6.121, "b": 14.145, "c": 4.856, "beta": 128.62}, "sites": [["Mg", "2a", 0, 0, 0], ["Sc", "2a", 0, 0.3222, 0], ["Sc", "2b", 0, 0.6629, 0.5], ["V", "2a", 0, 0.8046, 0], ["V", "2b", 0, 0.1639, 0.5], ["O", "4c", 0.1892, 0.0812, 0.4232], ["O", "4c", 0.2207, 0.8966, 0.007], ["O", "4c", 0.2389, 0.2033, 0.976], ["O", "4c", 0.2377, 0.7715, 0.4794]], "relaxed_in": "r²SCAN+U (U = 1 eV on V)", "starting_structure": "a calculated one from the Materials Project"}, "values": {"gap_slope_with_pressure_meV_per_GPa": -0.6, "gap_slope_with_log_volume_eV": 0.07, "least_direct_gap_slope_with_log_volume_eV": 0.0, "log_moment_slope_with_log_volume": 0.23, "hydrostatic_bulk_modulus_GPa": 108}, "ground_state": {"method": "r²SCAN+U", "program": "dft", "energy_above_hull_meV_per_atom": 83, "band_gap_eV": 1.13, "magnetic_order": "ferromagnetic", "kind_of_order_is_decided_in_this_method": false}, "notes_on_the_results": {"notes": ["With 2% less and more volume (steps of 0.02 in ln V), and the shape and atoms relaxed, in the same magnetic order, the pressure changes by +2.19 and −2.14 GPa, which is a bulk modulus of 108 GPa. Each 1% of volume changes a by 0.18%, b by 0.64% and c by 0.17%, and the angles too.", "The r²SCAN+U gap changes by −2 meV when squeezed and by +1 meV when stretched, so dE/d ln V is 0.07 eV and dE/dP is −0.6 meV per GPa.", "The least direct gap changes by −1 meV when squeezed and by −1 meV when stretched, so its dE/d ln V is 0.00 eV and its dE/dP is 0.0 meV per GPa. The two sides differ, so that slope is rough.", "The integral of the spin density's size, which is 0.18 μB per atom, changes by −0.45% when squeezed and by +0.48% when stretched, so d ln m/d ln V is 0.23. The net moment doesn't change.", "A slope of under 1 eV in the volume is within the method's error, so even its sign is unsure.", "The remaining notes are on the crystal's structure and ground state.", "Learned potentials relaxed some other structures of this formula and put them higher, and DFT didn't calculate them, so one may still be lower.", "The magnetic order is undecided, since the lowest states are too close to rank with confidence."]}, "run_times": {"this_property": ["r²SCAN+U relaxation in a fixed cell, 9 runs (13 atoms, 240 k-points, spin-polarised): from 25 s (4 steps) to 2.2 min (6 steps) on 16 vCPUs, summing to 7.2 min.", "r²SCAN+U single point with band energies, 3 runs (13 atoms, 240 k-points, spin-polarised): from 32 s to 41 s (both of those: bands at 67 k-points) on 16 vCPUs, summing to 1.8 min.", "Together these used 2.4 vCPU-hours."]}}